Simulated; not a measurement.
{"formula": "CaCuV2O7", "space_group": "P2/c", "property": "altermagnetism and spin splitting", "method": {"name": "r²SCAN+U (U = 3 eV on Cu and 1 eV on V)", "program": "dft", "known_error": "Its classing of a given order agreed with a second analysis for all 137 antiferromagnets in our tests, so it is as sure as the calculated order and structure."}, "notes": ["These values belong to the calculated collinear order, which may well not be the real one, and another order would have others.", "The remaining notes are on the crystal's structure and ground state.", "In our tests on ten oxides and oxychlorides of divalent Cu, the gap in r²SCAN with a U missed measured ones by 0.4 eV on average, and was from 1.0 too narrow to 0.4 too wide.", "r²SCAN+U can choose the wrong magnetic order, or give one to a crystal that really has none."], "caution": "Some of these results are doubtful; see the notes after them.", "values": {"is_altermagnet": false, "largest_spin_moment_within_a_sphere_μB": 0.71, "best_other_order_less_best_altermagnet_meV_per_magnetic_atom": -0.1}, "structure": {"cell": {"a": 10.068, "b": 8.857, "c": 10.19, "beta": 91.51}, "sites": [["Ca", "2e", 0, 0.0657, 0.25], ["Ca", "4g", 0.3211, 0.4451, 0.9325], ["Cu", "2e", 0, 0.4432, 0.25], ["Cu", "4g", 0.3071, 0.065, 0.91], ["V", "4g", 0.0216, 0.2948, 0.5411], ["V", "4g", 0.3346, 0.204, 0.2116], ["V", "4g", 0.3368, 0.2529, 0.6174], ["O", "2f", 0.5, 0.147, 0.25], ["O", "4g", 0.0045, 0.124, 0.599], ["O", "4g", 0.02, 0.2856, 0.1228], ["O", "4g", 0.079, 0.4184, 0.8774], ["O", "4g", 0.1907, 0.3543, 0.5599], ["O", "4g", 0.2311, 0.0747, 0.283], ["O", "4g", 0.3081, 0.3744, 0.2697], ["O", "4g", 0.308, 0.2164, 0.0449], ["O", "4g", 0.3286, 0.2273, 0.7841], ["O", "4g", 0.3514, 0.091, 0.5347], ["O", "4g", 0.4514, 0.3793, 0.5754]], "relaxed_in": "r²SCAN+U (U = 3 eV on Cu and 1 eV on V)", "starting_structure": "a measured one from the Crystallography Open Database"}, "ground_state": {"method": "r²SCAN+U", "program": "dft", "energy_above_hull_meV_per_atom": 4, "magnetic_order": "antiferromagnetic", "kind_of_order_is_decided_in_this_method": false}, "notes_on_the_results": {"notes": ["In the calculated order, spins are opposed in all of the Cu2–Cu2 pairs at 4.41 Å and in none at 5.14 Å. An element's sites are numbered as they come in the structure. The real crystal's pattern can be another.", "It isn't an altermagnet, since an inversion takes one spin's atoms to the other's, which makes the two spins' bands the same at every k-point. Of the orders that were searched, the best altermagnet lies within 0.5 meV per Cu of it, which is too close to rank. That compares the best order of each sort on the structure and k-points of the search's rougher runs, and so leaves out what each gains by relaxing.", "The remaining notes are on the crystal's structure and ground state.", "The magnetic order is undecided, since the lowest states are too close to rank with confidence."]}}